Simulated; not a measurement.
{"formula": "Ca4Al6WO16", "space_group": "I-43m", "property": "relaxed structure and ground state", "method": {"name": "r²SCANh", "program": "dft", "in_general": "The crystal is relaxed with density functional theory in a plane-wave PAW code, using r²SCANh, a hybrid of r²SCAN with a tenth of exact exchange, with spin. DFT starts from a learned potential's guess (PET-MAD or PET-OMat) where that lies near the starting structure, and from the starting structure too where the guess goes far. A few collinear magnetic orders are tried wherever a moment survives, and the relaxation keeps the starting symmetry unless such an order lowers it. All this is at 0 K, for perfectly ordered crystals, without zero-point energy, spin–orbit coupling, a Hubbard U or long-range dispersion forces. Here r²SCAN relaxes each crystal first and searches its magnetic orders. r²SCANh then relaxes it again on a coarser k-mesh, and its energy is corrected to the usual mesh by the change that r²SCAN shows between the two. That leaves an error of about 2 meV per atom in an insulator, and up to 20 in a metal. Where both functionals give a crystal no moments and a gap of over 0.15 eV, and r²SCAN shows that the coarser mesh displaces its structure, that is corrected in the same way."}, "structure": {"cell": {"a": 9.348}, "sites": [["Ca", "8c", 0.2496, 0.2496, 0.2496], ["Al", "12d", 0.25, 0.5, 0], ["W", "2a", 0, 0, 0], ["O", "8c", 0.1092, 0.1092, 0.1092], ["O", "24g", 0.1545, 0.1545, 0.541]], "relaxed_in": "r²SCANh", "starting_structure": "a calculated one from the Materials Project", "before_relaxation": {"space_group": "I-43m", "cell": {"a": 9.46}, "sites": [["Ca", "8c", 0.249, 0.249, 0.249], ["Al", "12d", 0.25, 0.5, 0], ["W", "2a", 0, 0, 0], ["O", "8c", 0.1104, 0.1104, 0.1104], ["O", "24g", 0.1534, 0.1534, 0.5437]]}}, "values": {"volume_Å3_per_atom": 15.13, "density_g_per_cm3": 3.1, "formation_energy_eV_per_atom": -3.187, "band_gap_eV": 5.31, "least_direct_gap_eV": 5.31, "magnetic_order": "none"}, "notes_on_the_results": {"notes": ["Relaxed Ca₄Al₆WO₁₆: space group I-43m, 27 atoms in the primitive cell, 15.13 Å³ per atom, 3.10 g/cm³", "Neighbours: Ca has 7 O (1 at 2.27, 3 at 2.33 and 3 at 3.00 Å). Al has 4 O at 1.74 Å [AlO₄ tetrahedron, angles 105 to 118°]. W has 4 O at 1.77 Å [WO₄ tetrahedron]. O1 has 1 W at 1.77 Å and 1 Ca at 2.27 Å. O2 has 2 Al at 1.74 Å (143° apart) and 2 Ca at 2.33 and 3.00 Å. The shortest Ca–Al distance is 3.30 Å and Al–Al 3.30 Å.", "Formation energy: −3.187 eV per atom, from fcc Ca (space group Fm-3m), fcc Al (space group Fm-3m), bcc W (space group Im-3m) and O₂ molecules.", "Magnetism: no moments.", "r²SCAN had relaxed the crystal to 15.20 Å³ per atom.", "Band gap (r²SCANh): 5.31 eV, direct, at Γ. On this structure r²SCAN's gap is 4.49 eV, and direct."]}, "run_times": {"this_calculation": ["The learned potential PET-MAD, first guess at the structure, which DFT may not use (27 atoms): 17 s on 4 vCPUs (AMD EPYC).", "r²SCAN single point, 4 runs (27 atoms): from 7 s (2×2×2 k-mesh) to 25 s (3×3×3 k-mesh, spin-polarised) on 4 vCPUs (AMD EPYC), summing to 72 s.", "r²SCAN relaxation (27 atoms, 3×3×3 k-mesh, 5 steps): 23 s on 4 vCPUs (AMD EPYC).", "r²SCANh relaxation (27 atoms, 2×2×2 k-mesh, 4 steps): 13 s on 16 vCPUs (AMD EPYC).", "r²SCAN single point with band energies (27 atoms, 3×3×3 k-mesh, bands at 22 k-points): 8 s on 16 vCPUs (AMD EPYC).", "r²SCAN single point with band energies (27 atoms, 3×3×3 k-mesh, bands at 2 k-points): 13 s on 4 vCPUs (AMD EPYC).", "r²SCANh single point (27 atoms, 3×3×3 k-mesh): 14 s on 16 vCPUs (AMD EPYC).", "Together these used 18 vCPU-minutes."]}}